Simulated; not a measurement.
{"formula": "MgTiF6", "space_group": "R-3", "property": "elastic stiffness", "method": {"name": "r²SCAN, from the stresses under strains of about 1% with the atoms relaxed, at 0 K", "program": "dft", "known_error": "In our tests of r²SCAN on semiconductors and insulators without moments, the bulk modulus was typically 6% from the measured one (167 crystals), and the shear modulus 4%, mostly too high (57)."}, "notes": ["The constants are the independent ones, in Voigt's notation, with x along a and y in the plane of a and b.", "The first three moduli are a polycrystal's, as Hill's means of Reuss's and Voigt's bounds, and they give the sound speeds and the Debye temperature. The hydrostatic bulk modulus is a single crystal's, in the limit of zero pressure. The minimum conductivity is Cahill's estimate of what vibrations alone would carry in the same solid fully disordered, at high temperature, and isn't the crystal's.", "An elastically stable crystal can still have unstable vibrations.", "The remaining notes are on the crystal's structure and ground state.", "The gap of a halide in r²SCAN is typically 25 to 35% too narrow, by our tests."], "caution": "Some of these results are doubtful; see the notes after them.", "structure": {"cell": {"a": 5.241, "c": 13.344}, "sites": [["Mg", "3a", 0, 0, 0], ["Ti", "3b", 0, 0, 0.5], ["F", "18f", 0.0101, 0.425, 0.2475]], "relaxed_in": "r²SCAN", "starting_structure": "a calculated one from the Materials Project"}, "values": {"bulk_modulus_GPa": 16.9, "shear_modulus_GPa": 31.4, "young_modulus_GPa": 58.1, "poisson_ratio": -0.07, "elastically_stable": true, "elastic_constants_GPa": {"C11": 53.3, "C12": -28.5, "C13": 14.3, "C33": 85.6, "C44": 41.7, "C14": -19.2, "C15": -2.2}, "density_g_per_cm3": 2.92, "hydrostatic_bulk_modulus_GPa": 12.4, "bulk_modulus_bounds_GPa": [12.4, 21.4], "shear_modulus_bounds_GPa": [25.1, 37.7], "universal_anisotropy_index": 3.2, "bulk_over_shear_modulus": 0.54, "young_moduli_along_x_y_z_GPa": [30.5, 30.5, 69.1], "linear_compressibilities_along_x_y_z_per_TPa": [41.6, 41.6, -2.22], "longitudinal_sound_speed_km_per_s": 4.48, "transverse_sound_speed_km_per_s": 3.28, "mean_sound_speed_km_per_s": 3.54, "debye_temperature_K": 445, "minimum_lattice_thermal_conductivity_W_per_m_K": 1.1}, "ground_state": {"method": "r²SCAN", "program": "dft", "energy_above_hull_meV_per_atom": 0, "magnetic_order": "none"}, "notes_on_the_results": {"notes": ["The crystal is so anisotropic that its polycrystal's moduli are only a rough guide."]}, "run_times": {"this_property": ["r²SCAN relaxation in a fixed cell for the elastic constants, 4 runs (8 atoms, 6×6×6 k-mesh, 4 steps): 10 to 14 s each on 16 vCPUs (AMD EPYC), summing to 45 s.", "r²SCAN relaxation in a fixed cell for the elastic constants (8 atoms, 6×6×6 k-mesh, 1 step): 8 s on 4 vCPUs (AMD EPYC).", "Together these used 13 vCPU-minutes."]}}